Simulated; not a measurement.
{"material": "amorphous SiO₂/largely crystalline HfO₂ with an oxide layer of 50% Dy and 50% Lu", "family": "dipole layers between amorphous silica and largely crystalline hafnia", "design": {"dopant": "Lu", "codopant": "Dy", "share": 50}, "added_cations_1e14_per_cm2": {"Dy": 3.63, "Lu": 3.63}, "method": "Learned potentials made this structure. NEP89 quenched the two films, and PET-MAD relaxed them, and then, with every mass set to 25 u, melted the middle of the stack at 5000 K, held it at 3200 K for 4.5 ps, cooled it to 1400 K in 9 ps and then to 100 K, and relaxed it. r²SCAN in our DFT code at 500 eV (PAW, Γ point, dipole correction) then relaxed it for up to 12 steps, towards 0.12 eV/Å. Atoms tagged 0 stayed where the potentials put them, and those tagged 2 moved as one body. The undoped stacks' and crystalline oxides' values were calculated beforehand in our DFT code, with the same PAW files. A threshold shift is the vacuum step of a blank, which is the same stack with a layer of HfO₂, less this stack's. The learned potential is poor for open 4f shells, so it melted Y in place of Dy, and only the DFT relaxation tells the two apart. There Dy is trivalent, with its 4f electrons held in the core, so their levels are left out of the gap.", "check_against_measurements": "This method missed its check: for six elements, differences between mean shifts were 0.32 V off, where 0.25 was allowed and predicting no change gives 0.44. That supports a large change's direction, and not its size. The other quantities are unchecked. Measured with Dy alone, in other stacks: about −0.25 V from a 1 nm cap, of which an unknown share reached the interface (Van Elshocht et al., Journal of Vacuum Science and Technology B 27, 209, 2009). No measured shift was compared for Lu.", "limits": "There is no silicon channel, gate metal or fixed charge, and the layer was put at the interface by hand. The potentials have no explicit long-range electrostatics. PET-MAD's energies favour large dipoles more than r²SCAN's do, so it probably exaggerates differences between layers. The slab's free faces can set its gap. The melt's height is fixed by an assumed volume for each oxide, which the added thickness mostly repeats.", "note": "This is one small glass. Its step scatters from glass to glass by 0.6 to 1.2 V, depending on the layer, so only the mean of many is a prediction. A state's shares are as our DFT code divides it among the atoms, and another division would give other shares.", "caution": "Some of these results are doubtful; see the notes after them.", "zero_of_the_shifts": "The blank only adds HfO₂ to HfO₂, which should shift nothing, yet its vacuum step lies 0.26 ± 0.05 V from that of the stack with no layer, for an unknown cause. So the zero of these shifts is unsure by about that much, and those from the blank were mostly more negative than the measured ones.", "threshold_shift_of_all_cells_V": {"mean": -0.386, "standard_error": 0.072, "cells": 128, "mean_from_the_stack_with_no_layer": -0.121}, "r2SCAN": {"vacuum_step_hafnia_less_silica_eV": -3.034, "slab_gap_eV": 3.228, "highest_filled_state_shares": {"Si": 0.03, "O": 0.93, "Hf": 0.0, "Lu": 0.04, "Dy": 0.0}, "lowest_empty_state_shares": {"Si": 0.0, "O": 0.42, "Hf": 0.57, "Lu": 0.0, "Dy": 0.0}, "threshold_shift_V": 1.012, "largest_force_left_eV_per_angstrom": 0.066, "dopants": {"Dy": {"effective_coordination_number": 4.79, "oxygen_bond_angstrom": 2.249, "share_of_its_oxygens_on_Si": 0.63, "share_of_its_oxygens_on_Hf": 0.53}, "Lu": {"effective_coordination_number": 5.56, "oxygen_bond_angstrom": 2.231, "share_of_its_oxygens_on_Si": 0.45, "share_of_its_oxygens_on_Hf": 0.59}}, "Si_O_Si_bridges": 39, "oxygens_on_one_Si": 18, "O_O_bonds": 0}, "structure_from_the_learned_potentials": {"cell_angstrom": [10.5, 10.5, 29.0], "elements": "Si O Si O Si O Si Si O O O Si O Si O O O Si O O O O Si O Si O O O O Si O O O O O O Si Si Si Si Si O O O O O Si O O O O O O O O O Si O O O Si Si O O O Si O Si O O Si Si O O Hf Hf O O Hf O Hf O O O O Hf Hf O Hf O Hf O O Hf O O O O O Hf O Hf O O O O Hf O O O O Hf O O Hf O O Hf Hf O O Hf O Hf Hf O Hf O O O Hf O O O Hf O O O O O O Hf Hf O O Lu O O O Dy O Lu O O Dy O O O O Dy Lu O Lu Dy", "tags": "01010000111111011111110110011001001011101000011110000010000101001101001012122112212112211222111221112121111122121111221112221212122122122212122211111111111111111111", "positions_angstrom": [[3.743, 9.258, 7.233], [4.72, 3.215, 11.317], [0.996, 9.025, 6.392], [4.187, 0.901, 10.336], [5.669, 6.847, 7.399], [3.729, 0.395, 7.447], [1.188, 6.043, 6.072], [9.689, 3.949, 5.841], [7.284, 8.42, 16.922], [2.221, 7.591, 12.684], [5.44, 1.039, 12.628], [8.714, 0.989, 9.253], [1.924, 5.178, 11.606], [1.438, 3.868, 10.733], [6.398, 7.084, 8.824], [9.038, 0.153, 17.048], [4.251, 1.552, 16.236], [7.632, 7.116, 15.939], [0.238, 4.441, 9.815], [8.643, 9.897, 9.709], [7.446, 5.358, 10.836], [1.224, 10.062, 13.12], [3.985, 4.706, 6.194], [3.627, 2.584, 13.718], [4.919, 0.006, 11.474], [5.349, 4.508, 5.268], [6.988, 3.467, 7.102], [9.103, 1.732, 10.591], [3.781, 9.523, 12.016], [10.188, 5.199, 8.507], [9.614, 4.097, 7.468], [8.643, 9.806, 12.363], [8.946, 6.193, 8.791], [3.477, 3.138, 6.432], [0.971, 2.722, 11.795], [4.702, 2.614, 8.514], [5.011, 2.593, 12.794], [1.304, 6.731, 11.652], [4.068, 2.485, 9.998], [4.295, 1.884, 7.129], [3.432, 2.574, 15.336], [2.595, 9.152, 6.084], [4.532, 5.652, 7.444], [8.241, 4.316, 5.136], [0.747, 9.041, 8.002], [2.595, 3.159, 9.847], [2.677, 8.744, 15.89], [7.941, 7.732, 10.876], [2.216, 7.193, 15.69], [8.18, 1.117, 6.097], [0.695, 7.567, 5.725], [9.844, 1.242, 8.107], [0.072, 10.287, 5.904], [0.232, 5.026, 5.255], [1.397, 10.065, 10.267], [2.716, 5.594, 5.669], [6.854, 4.629, 5.95], [5.634, 1.477, 6.317], [7.288, 1.22, 8.508], [6.259, 9.73, 10.998], [9.772, 1.103, 6.455], [7.846, 9.36, 11.009], [5.046, 8.304, 6.897], [3.22, 8.6, 8.626], [10.328, 6.578, 12.272], [7.641, 6.512, 9.746], [6.85, 6.189, 6.46], [1.699, 8.813, 9.319], [0.929, 5.877, 7.683], [10.278, 2.436, 5.657], [2.558, 9.157, 13.032], [7.044, 1.832, 7.012], [7.273, 8.274, 19.452], [3.114, 3.117, 21.852], [4.233, 1.6, 18.303], [1.865, 6.609, 23.438], [5.968, 4.864, 23.862], [6.324, 6.6, 15.16], [5.602, 8.705, 18.184], [0.718, 4.86, 23.864], [1.865, 3.112, 23.438], [4.726, 8.103, 20.101], [8.363, 3.111, 21.852], [8.111, 2.153, 19.021], [1.965, 5.226, 20.085], [9.777, 8.36, 22.334], [7.115, 3.112, 23.439], [4.008, 8.538, 16.9], [1.278, 3.3, 19.994], [0.72, 8.36, 23.858], [4.527, 8.364, 22.334], [5.642, 10.113, 22.048], [5.871, 2.848, 18.053], [7.921, 2.763, 14.382], [3.005, 5.725, 17.766], [0.72, 1.362, 23.861], [8.362, 6.615, 21.852], [8.171, 3.106, 16.335], [9.624, 1.631, 13.971], [3.508, 6.423, 19.542], [3.161, 4.865, 23.81], [6.55, 6.49, 20.052], [0.391, 6.608, 22.048], [7.45, 4.84, 19.509], [1.372, 7.43, 10.175], [1.294, 1.421, 20.562], [1.729, 10.015, 20.073], [8.459, 5.947, 16.702], [0.393, 3.112, 22.048], [3.111, 10.111, 21.85], [0.06, 10.28, 19.038], [9.778, 4.86, 22.335], [3.613, 4.133, 15.827], [1.809, 2.356, 15.708], [7.358, 1.408, 17.18], [10.139, 7.773, 17.823], [8.412, 1.365, 23.81], [1.864, 10.11, 23.435], [8.989, 9.084, 18.558], [2.816, 3.016, 18.56], [9.793, 8.151, 20.281], [9.778, 1.362, 22.334], [5.969, 1.362, 23.864], [7.113, 6.613, 23.437], [6.559, 3.011, 19.914], [3.162, 8.362, 23.809], [0.403, 6.602, 19.553], [3.162, 1.364, 23.803], [4.973, 1.634, 20.216], [8.409, 4.863, 23.807], [4.527, 4.863, 22.335], [10.033, 4.731, 20.193], [8.413, 8.362, 23.81], [8.362, 10.114, 21.853], [1.811, 4.211, 17.045], [5.641, 3.112, 22.05], [3.112, 6.612, 21.852], [5.97, 8.365, 23.861], [9.025, 4.277, 13.683], [0.389, 10.111, 22.048], [2.732, 0.195, 18.531], [4.53, 1.362, 22.332], [7.116, 10.112, 23.439], [5.641, 6.614, 22.047], [6.18, 3.357, 13.588], [8.994, 4.245, 18.037], [0.354, 2.942, 18.129], [0.361, 5.476, 17.818], [5.925, 0.168, 18.016], [8.922, 10.086, 14.522], [1.388, 9.628, 16.267], [0.083, 6.722, 15.972], [5.474, 6.597, 18.224], [0.804, 4.808, 15.402], [8.343, 6.101, 12.647], [1.989, 7.91, 19.652], [8.788, 7.716, 14.86], [3.325, 9.212, 14.483], [7.303, 0.916, 15.165], [0.542, 3.341, 13.84], [0.171, 0.623, 11.549], [4.911, 5.048, 20.28], [0.782, 0.836, 17.31], [4.347, 6.23, 16.123]]}, "structure_after_r2SCAN": {"cell_angstrom": [10.5, 10.5, 29.0], "elements": "Si O Si O Si O Si Si O O O Si O Si O O O Si O O O O Si O Si O O O O Si O O O O O O Si Si Si Si Si O O O O O Si O O O O O O O O O Si O O O Si Si O O O Si O Si O O Si Si O O Hf Hf O O Hf O Hf O O O O Hf Hf O Hf O Hf O O Hf O O O O O Hf O Hf O O O O Hf O O O O Hf O O Hf O O Hf Hf O O Hf O Hf Hf O Hf O O O Hf O O O Hf O O O O O O Hf Hf O O Lu O O O Dy O Lu O O Dy O O O O Dy Lu O Lu Dy", "tags": "01010000111111011111110110011001001011101000011110000010000101001101001012122112212112211222111221112121111122121111221112221212122122122212122211111111111111111111", "positions_angstrom": [[3.743, 9.258, 7.233], [4.993, 3.282, 11.219], [0.996, 9.025, 6.392], [4.139, 1.01, 10.374], [5.669, 6.847, 7.399], [3.729, 0.395, 7.447], [1.188, 6.043, 6.072], [9.689, 3.949, 5.841], [7.643, 8.42, 16.719], [2.237, 7.602, 12.655], [5.563, 1.021, 12.54], [8.708, 0.974, 9.235], [1.791, 5.15, 11.753], [1.495, 3.913, 10.687], [6.398, 7.084, 8.824], [9.488, 0.163, 16.868], [4.604, 1.579, 16.027], [8.068, 7.138, 15.76], [0.268, 4.446, 9.804], [8.646, 9.88, 9.663], [7.457, 5.35, 10.831], [1.167, 9.98, 13.173], [3.985, 4.706, 6.194], [3.857, 2.66, 13.535], [4.93, 0.034, 11.403], [5.349, 4.508, 5.268], [6.988, 3.467, 7.102], [9.083, 1.718, 10.584], [3.745, 9.568, 11.889], [10.188, 5.199, 8.507], [9.614, 4.097, 7.468], [8.662, 9.825, 12.3], [8.946, 6.193, 8.791], [3.477, 3.138, 6.432], [1.12, 2.65, 11.63], [4.702, 2.614, 8.514], [5.271, 2.606, 12.663], [1.268, 6.762, 11.645], [4.154, 2.589, 10.001], [4.295, 1.884, 7.129], [3.752, 2.598, 15.151], [2.595, 9.152, 6.084], [4.532, 5.652, 7.444], [8.241, 4.316, 5.136], [0.747, 9.041, 8.002], [2.769, 3.421, 9.853], [3.072, 8.723, 15.749], [7.922, 7.729, 10.873], [2.697, 7.153, 15.522], [8.18, 1.117, 6.097], [0.695, 7.567, 5.725], [9.844, 1.242, 8.107], [0.072, 10.287, 5.904], [0.232, 5.026, 5.255], [1.402, 9.975, 10.311], [2.716, 5.594, 5.669], [6.854, 4.629, 5.95], [5.634, 1.477, 6.317], [7.288, 1.22, 8.508], [6.246, 9.726, 10.904], [9.772, 1.103, 6.455], [7.84, 9.355, 10.962], [5.046, 8.304, 6.897], [3.22, 8.6, 8.626], [10.281, 6.733, 12.214], [7.64, 6.51, 9.741], [6.85, 6.189, 6.46], [1.706, 8.768, 9.306], [0.929, 5.877, 7.683], [10.278, 2.436, 5.657], [2.579, 9.173, 12.951], [7.044, 1.832, 7.012], [7.715, 8.317, 19.256], [3.593, 3.148, 21.647], [4.65, 1.636, 18.089], [2.344, 6.64, 23.233], [6.447, 4.895, 23.657], [6.828, 6.584, 14.875], [6.024, 8.75, 17.97], [1.198, 4.891, 23.66], [2.345, 3.142, 23.233], [5.193, 8.11, 19.906], [8.842, 3.142, 21.647], [8.523, 2.196, 18.821], [2.43, 5.241, 19.906], [10.256, 8.39, 22.129], [7.594, 3.143, 23.234], [4.455, 8.553, 16.671], [1.719, 3.322, 19.779], [1.2, 8.391, 23.654], [5.007, 8.394, 22.129], [6.121, 10.144, 21.844], [6.287, 2.884, 17.825], [8.267, 2.71, 14.17], [3.462, 5.727, 17.582], [1.199, 1.393, 23.656], [8.841, 6.646, 21.647], [8.58, 3.105, 16.122], [9.98, 1.649, 13.731], [3.951, 6.436, 19.34], [3.64, 4.896, 23.605], [6.996, 6.535, 19.822], [0.87, 6.639, 21.844], [7.894, 4.886, 19.281], [1.425, 7.353, 10.136], [1.768, 1.451, 20.382], [2.178, 10.037, 19.868], [8.869, 5.97, 16.544], [0.872, 3.143, 21.843], [3.591, 10.142, 21.646], [0.5, 10.334, 18.874], [10.257, 4.891, 22.13], [3.985, 4.151, 15.641], [2.142, 2.382, 15.552], [7.792, 1.411, 16.973], [10.534, 7.789, 17.672], [8.891, 1.396, 23.605], [2.343, 10.141, 23.23], [9.439, 9.129, 18.403], [3.242, 3.046, 18.365], [10.27, 8.204, 20.1], [10.257, 1.393, 22.129], [6.449, 1.393, 23.659], [7.593, 6.644, 23.232], [6.965, 3.072, 19.675], [3.641, 8.393, 23.604], [0.846, 6.63, 19.37], [3.641, 1.394, 23.598], [5.414, 1.667, 20.007], [8.888, 4.894, 23.602], [5.007, 4.894, 22.13], [10.484, 4.771, 20.001], [8.892, 8.393, 23.605], [8.841, 10.144, 21.648], [2.207, 4.254, 16.854], [6.12, 3.143, 21.845], [3.592, 6.643, 21.647], [6.45, 8.396, 23.656], [9.314, 4.28, 13.519], [0.868, 10.142, 21.843], [3.19, 0.213, 18.348], [5.009, 1.393, 22.128], [7.595, 10.143, 23.234], [6.12, 6.645, 21.842], [6.48, 3.306, 13.462], [9.417, 4.27, 17.814], [0.772, 2.966, 17.94], [0.805, 5.523, 17.642], [6.329, 0.204, 17.804], [9.389, 10.037, 14.318], [1.754, 9.508, 16.241], [0.525, 6.802, 15.79], [5.906, 6.629, 18.009], [1.16, 4.862, 15.236], [8.337, 6.063, 12.642], [2.448, 7.926, 19.44], [9.246, 7.776, 14.769], [3.493, 9.312, 14.313], [7.717, 0.885, 15.008], [0.85, 3.442, 13.648], [0.192, 0.658, 11.499], [5.381, 5.069, 20.08], [1.163, 0.846, 17.089], [4.802, 6.212, 15.944]]}, "notes_on_the_results": {"known_limit": "Where our DFT code holds a lanthanide's 4f shell in the core, it uses pslibrary's PAW files with an added f projector. That projector was set by agreement with VASP, so a repeat in VASP isn't wholly independent. "}, "run_times": ["melt and quench of 2 cells with the learned potential PET-MAD, 64 runs (164 atoms): 3,044 to 5,144 s each on 4 vCPUs (AMD EPYC).", "r²SCAN relaxation in our DFT code, 128 runs (164 atoms): 127 to 1,263 s each on 16 vCPUs (AMD EPYC, Intel Xeon).", "HSE06 single point in our DFT code, 4 runs (164 atoms): 567 to 900 s each on 16 vCPUs (AMD EPYC)."]}